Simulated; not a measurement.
{"formula": "Sc2NiPd", "space_group": "P4/mmm", "property": "Bader charges", "method": {"name": "r²SCAN, with Bader's analysis of the density", "program": "our DFT code", "known_error": "In our tests on over 100 crystals, our DFT code's and VASP's mean charges of an element differed by 0.01 e in the median, and by about 0.3 e at most, in perchlorates, where our DFT code's match a calculation with all the electrons."}, "notes": ["A Bader charge is not an oxidation state: in a salt it's usually smaller, and in an alloy it also counts how the atoms share the space.", "Our own script averages the atoms' charges, and gives any maximum of the density on a bond between two like atoms of a non-metal or metalloid to those atoms.", "Electrons between the atoms, as in an electride, count as an atom's unless the density has a maximum there."], "caution": "The crystal's structure or ground state is in some doubt; see the notes after the results.", "structure": {"cell": {"a": 4.561, "c": 3.233}, "sites": [["Sc", "2e", 0, 0.5, 0.5], ["Ni", "1a", 0, 0, 0], ["Pd", "1c", 0.5, 0.5, 0]], "relaxed_in": "r²SCAN", "starting_structure": "a calculated one from the Alexandria database"}, "values": {"mean_charges_e": {"Sc": 1.54, "Ni": -1.4, "Pd": -1.69}, "mean_basin_volumes_Å3": {"Sc": 10.9, "Ni": 21.1, "Pd": 24.4}}, "ground_state": {"method": "r²SCAN", "program": "our DFT code", "energy_above_hull_meV_per_atom": 20, "magnetic_order": "none"}, "notes_on_the_results": {"notes": ["The remaining notes are on the crystal's structure and ground state.", "Another structure of this formula, one from Alexandria in space group P4/mmm too but with its atoms arranged differently, lies 19 meV per atom below the crystal."]}, "run_times": {"this_property": ["Our DFT code, r²SCAN single point with Bader charges (4 atoms, 3,146 k-points): 22 s on 4 vCPUs (AMD EPYC)."]}}